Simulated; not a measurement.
{"formula": "Ca2Mg3Pt2Ga", "space_group": "Cm", "property": "plasma frequency and Fermi velocity", "method": {"name": "r²SCAN", "program": "The DFT code and BoltzTraP2 26.3.1", "known_error": "In our tests on 28 metals, its plasma frequencies missed the measured ones by 13% in the median and were mostly too high, most of all in the magnets Fe and FeSn, at 1.7 and 2.6 times the measured."}, "notes": ["BoltzTraP2 interpolated the bands from 896 irreducible k-points. The sums over the Fermi surface are at 300 K, without spin–orbit coupling. The plasma frequency is Drude's, unscreened. All electrons are taken to have one mean free path λ, which isn't calculated. Correlations that make electrons heavier are left out."], "values": {"plasma_frequency_eV": 4.0, "rms_fermi_velocity_1e5_m_per_s": 5.2, "resistivity_times_mean_free_path_1e-16_ohm_m2": 17.8, "lowest_plasma_frequency_eV": 2.54, "highest_plasma_frequency_eV": 4.63, "resistivity_times_mean_free_path_along_best_axis_1e-16_ohm_m2": 12.8, "resistivity_times_mean_free_path_along_worst_axis_1e-16_ohm_m2": 37.5}, "structure": {"cell": {"a": 10.462, "b": 4.212, "c": 7.891, "beta": 90.87}, "sites": [["Ca", "2a", 0, 0, 0], ["Ca", "2a", 0.1186, 0, 0.5258], ["Mg", "2a", 0.3989, 0, 0.3151], ["Mg", "2a", 0.4024, 0, 0.7027], ["Mg", "2a", 0.7179, 0, 0.1989], ["Pt", "2a", 0.2803, 0, 0.9964], ["Pt", "2a", 0.8299, 0, 0.5176], ["Ga", "2a", 0.7169, 0, 0.8163]], "relaxed_in": "r²SCAN", "starting_structure": "a calculated one from the Open Quantum Materials Database"}, "ground_state": {"method": "r²SCAN", "program": "dft", "energy_above_hull_meV_per_atom": 32, "magnetic_order": "none"}, "notes_on_the_results": {"notes": ["The plasma frequency is 4.63 eV at 4° from c, 4.48 along b and 2.54 at 4° from the normal to the bc plane, with a root mean square of 4.00. On their own k-mesh, these sums have 0.49 states per eV and atom at the Fermi level.", "The resistivity times λ is 12.8 × 10⁻¹⁶ Ω m² along b, 15.6 at 5° from c and 37.5 at 5° from the normal to the bc plane, with a harmonic mean of 17.8."]}, "run_times": {"this_property": ["r²SCAN single point with band energies, 5 runs (8 atoms, 288 k-points): from 15 s (bands at 124 k-points) to 26 s (bands at 320 k-points) on 16 vCPUs (AMD EPYC), summing to 1.8 min.", "BoltzTraP2, band interpolation and Boltzmann transport, 3 runs (8 atoms, 5 bands): from 4 s (124 irreducible k-points) to 8 s (896 irreducible k-points) on 4 vCPUs (AMD EPYC), summing to 19 s.", "Together these used 30 vCPU-minutes."]}}